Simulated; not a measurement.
{"formula": "Tl2Sn3I8", "space_group": "C2/m", "property": "Mössbauer parameters", "of": {"nucleus": "119Sn"}, "method": {"name": "r²SCAN+rVV10", "program": "dft", "known_error": "In our tests its isomer shifts missed 27 measured ones by 0.12 mm/s on average, and its splittings were typically a quarter off, and too large for tin(II)."}, "notes": ["The parameters are for atoms at rest. Velocities are for the γ ray of 23.87 keV. The splitting has the sign of eQVzz, for the excited level's tabulated quadrupole moment Q of −132 mb (Stone, IAEA, INDC(NDS)-0833, 2021). A site's number counts its element's sites in the structure's order.", "The isomer shift is against CaSnO₃ or SnO₂, from the density at the nucleus by a straight line that is fitted to the measured shifts of 27 sites. How well it ranks similar crystals hasn't been tested.", "Spin–orbit coupling is left out, which can move the gradients at and beside Tl, Sn and I. In our tests it moved some heavy elements' by next to nothing, and Bi's in Bi₂Se₃ by over half.", "The remaining notes are on the crystal's structure and ground state.", "Without spin–orbit coupling, the gap in r²SCAN+rVV10 of a halide of Tl or Pb is typically about 10% too narrow.", "With spin–orbit coupling a gap in r²SCAN+rVV10 is usually too narrow, so it needn't be nearer the real one than the gap without."], "values": {"sites": {"Sn1": {"isomer_shift_mm_per_s": 4.03, "quadrupole_splitting_mm_per_s": -0.08, "Vzz_1e21_V_per_m2": 0.91, "asymmetry": 0.08, "Vzz_axis": "towards a neighbouring I"}, "Sn2": {"isomer_shift_mm_per_s": 4.01, "quadrupole_splitting_mm_per_s": 0.13, "Vzz_1e21_V_per_m2": -1.5, "asymmetry": 0.27, "Vzz_axis": "along b"}}, "mean_isomer_shift_mm_per_s": 4.02}, "structure": {"cell": {"a": 16.969, "b": 8.901, "c": 7.901, "beta": 107.09}, "sites": [["Tl", "4i", 0.2499, 0, 0.8277], ["Sn", "2a", 0, 0, 0], ["Sn", "4h", 0, 0.2559, 0.5], ["I", "4i", 0.1201, 0, 0.3926], ["I", "4i", 0.3861, 0, 0.5703], ["I", "8j", 0.1098, 0.2537, 0.9019]], "relaxed_in": "r²SCAN+rVV10", "starting_structure": "a calculated one from the Alexandria database"}, "ground_state": {"method": "r²SCAN+rVV10", "program": "dft", "energy_above_hull_meV_per_atom": 42, "magnetic_order": "none"}, "notes_on_the_results": {"notes": ["By Löwdin's projections, Sn1's valence shell holds 1.97 s and 1.67 p electrons, of which the p orbital along the axis of Vzz holds 0.55 electrons, and the two across it 0.56 each on average; Sn2's valence shell holds 1.97 s and 1.67 p electrons, of which the p orbital along the axis of Vzz holds 0.57 electrons, and the two across it 0.55 each on average. These counts move charge from anions to cations, so they compare only between sites with like neighbours, and to about 0.03 electron. In our tests an imbalance of under 0.2 electron followed the gradient poorly. In a few test crystals an s electron was worth about +3.6 mm/s of shift, and a p electron −0.4."]}, "run_times": {"this_property": ["r²SCAN+rVV10 single point with electric field gradients (13 atoms, 75 k-points): 18 s on 16 vCPUs (Intel Xeon).", "r²SCAN+rVV10 single point (13 atoms, 75 k-points): 23 s on 16 vCPUs (AMD EPYC).", "Together these used 11 vCPU-minutes."]}}